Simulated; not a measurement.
{"step": "CH3CHNCH3* → CH3CNCH3* + H*", "face": "NiAl(100)", "about": "Part of a network of reactions for the thermal atomic layer deposition of NiAl on itself. The slab was cut from the crystal at rev-vdW-DF2's lattice (a = 2.881 Å), and is 8.6 Å thick, with its lowest 57% of atoms held and Al outermost. In rev-vdW-DF2 its surface energy is 26% above that of the lowest face that was tried, (110), at chemical potentials midway between those of the film's equilibria with its two neighbouring solids. In rev-vdW-DF2's tests of this slab with Cl, CO and an adatom, a finer k-mesh than the energies' moved an energy of adsorption by up to 0.02 eV (1.4%), a wider cell (where the site was the same) by 0.007 eV (0.4%), and more held layers by 0.03 eV (1.9%), where the percentages are of those energies' mean size.", "method": "Plane-wave PAW DFT in our DFT code. rev-vdW-DF2 made the structures and vibrations, from starts that learned potentials proposed, and r²SCAN+rVV10, optB88-vdW and RPBE are single points on those structures. optB88-vdW is close kin to rev-vdW-DF2, so their agreement shows little, and RPBE has no dispersion, so it binds large fragments too weakly. A star marks what is adsorbed. Each fragment is alone in its cell on a clean face, where a film that grows is crowded and rough. Energies are electronic, with no zero-point energy unless they say so. The slab is Al48Ni36, with its lowest 48 atoms held, in a cell of 1.00 nm² by 25 Å, with a dipole correction. Its k-mesh is 2×2 shifted for structures and 3×3 shifted for energies, which are extrapolated from a Gaussian smearing of 0.2 eV. Each energy had a search for lower electronic states. rev-vdW-DF2's also tested for a magnet, and the other methods have spin only where it found one. Wavenumbers are with the slab held still, so by the reduced mass the stretch of a bond to one of its atoms is too low, by up to about half where that atom is much the lighter. Reactants and products are each at their lowest found, and apart, from runs that aren't among those timed here. Free molecules and solids were relaxed in rev-vdW-DF2 too, in cells and meshes of their own, and each method has one cutoff for them and the slab. Atoms count as bonded within 1.22 times the sum of their covalent radii plus 0.1 Å, and hollows of different stacking aren't told apart.", "search": "The learned potential PET-MAD began 18 scans and 40 guesses with the bonds half made, and refined the lowest, which it also tried at 24 other places. Another learned potential climbed from 32 copies of the lowest tops. DFT tried 1 of the lowest paths, and a lower one may exist. Moves between sites and conformers are taken to be faster than the step. One calculator jumped between all these structures, which is the likely cause of any warning on its trajectory's energy.", "known_errors": ["Against 15 barriers of small molecules on Ru, Rh, Ir and NiAl, derived from measurements (three are those of functionals that match molecular beams, one of them RPBE), the mean absolute error was 0.41 eV (46% of the mean size) in rev-vdW-DF2, 0.50 (55%) in r²SCAN+rVV10, 0.35 (39%) in optB88-vdW and 0.16 (18%) in RPBE. On average rev-vdW-DF2 put the 7 from the gas 0.56 eV (77%) too low, the 5 splittings on the surface 0.29 eV (31%) too low and the 3 recombinations 0.28 eV (22%) too high. In rev-vdW-DF2, 29 differences between them of over 0.2 eV (0.87 on average) were 58% off, and 86% had the right sign. So rev-vdW-DF2 missed our pass mark (0.2 eV and 25%, with differences under 50% off and 85% right in sign). RPBE met it. Trends between faces are barely tested. No measured case had a halogen, a precursor or a large ligand, or was on Mo or a silicide.", "A random 162 steps were searched again on PET-MAD alone, about three times as hard and from another seed. In rev-vdW-DF2 its top was over 0.1 eV lower (about 14% of a typical barrier) in 24, and that much higher in 11. Only 10 of the lower ones were converged saddles that lead to the products, and those were at most 0.5 eV lower.", "As a test of the program alone, VASP made r²SCAN+rVV10 single points on the same structures for 1099 steps of smaller fragments without spin. Its barriers differed from our DFT code's by a mean 0.004 eV (0.6% of their mean size), and by at most 0.03."], "outcome": "The top is a saddle that was converged on DFT's forces, with a negative curvature along its mode. DFT relaxations from its two sides gave the structures before and after it. Those could stop at 0.05 eV/Å, so either may be a shelf and no true minimum.", "top_above_the_reactants_eV": {"rev-vdW-DF2": 0.52, "r²SCAN+rVV10": 0.55, "optB88-vdW": 0.53, "RPBE": 0.44, "range": "0.11 eV, 22% of their mean size (0.03 eV without RPBE)"}, "top_above_the_free_molecule_eV": {"rev-vdW-DF2": -1.94, "r²SCAN+rVV10": -2.1, "optB88-vdW": -2.02, "RPBE": -0.96, "range": "1.14 eV, 65% of their mean size (0.16 eV without RPBE)", "signs": "agree"}, "reaction_energy_eV": {"rev-vdW-DF2": -0.19, "r²SCAN+rVV10": -0.14, "optB88-vdW": -0.25, "RPBE": -0.17, "range": "0.11 eV, 59% of their mean size (0.11 eV without RPBE)", "signs": "agree"}, "rates": {"about": "By transition-state theory, at kT/h over the highest in free energy of the top and the two sides, with no tunnelling, diffusion or count of equivalent paths. Where two fragments meet, a constant is per site, and is to be multiplied by both coverages. The adsorbate's atoms vibrate harmonically on a rigid slab, with imaginary modes and those under 50 cm⁻¹ raised to that, which understates the entropy of what is loosely bound.", "°C": [200, 300, 400], "forward": {"rev-vdW-DF2_zero_point_change_to_the_top_eV": -0.15, "rev-vdW-DF2_prefactor_over_the_top_at_300_°C_per_s": "1.6e+13", "log10_rate_constant_per_s": {"rev-vdW-DF2": [9.2, 9.9, 10.5], "r²SCAN+rVV10": [8.8, 9.6, 10.2], "optB88-vdW": [9.1, 9.9, 10.4], "RPBE": [10.0, 10.6, 11.1], "range": [1.2, 1.0, 0.9], "range_without_RPBE": [0.4, 0.3, 0.3]}}, "backward": {"rev-vdW-DF2_zero_point_change_to_the_top_eV": -0.01, "rev-vdW-DF2_prefactor_over_the_top_at_300_°C_per_s": "1.8e+13", "log10_rate_constant_per_s": {"rev-vdW-DF2": [5.8, 7.2, 8.1], "r²SCAN+rVV10": [5.9, 7.2, 8.2], "optB88-vdW": [5.1, 6.5, 7.5], "RPBE": [6.9, 8.0, 8.8], "range": [1.8, 1.5, 1.3], "range_without_RPBE": [0.8, 0.7, 0.7]}}, "from_the_gas": {"about": "Of an ideal gas that is trapped at every collision, and then either leaves or takes this step, on 15 sites a nm².", "collisions_per_site_and_s_at_10_Pa": [11000.0, 9700.0, 9000.0], "log10_chance_per_collision": {"rev-vdW-DF2": [0.0, 0.0, 0.0], "r²SCAN+rVV10": [0.0, 0.0, 0.0], "optB88-vdW": [0.0, 0.0, 0.0], "RPBE": [0.0, 0.0, 0.0], "range": [0.0, 0.0, 0.0], "range_without_RPBE": [0.0, 0.0, 0.0]}}}, "in_rev-vdW-DF2": {"apart": {"CH3CHNCH3*": "C to 1 Al; N to 2 Al", "CH3CNCH3*": "C to 2 Al; N to 2 Al", "H*": "H to 1 Al"}, "along_the_path": {"before": {"eV_against_the_top_on_the_structures_mesh": -0.52, "parting_C5–H6_Å": 1.11, "bonded": "C to 1 Al; N to 2 Al"}, "top": {"eV_against_the_top_on_the_structures_mesh": 0.0, "parting_C5–H6_Å": 1.49, "bonded": "C to 1 Al; H to 1 Al; N to 1 Al"}, "after": {"eV_against_the_top_on_the_structures_mesh": -0.46, "parting_C5–H6_Å": 2.99, "bonded": "C to 1 Al; H to 1 Al; N to 1 Al"}}, "at_the_top": {"bonds_to_the_slab_Å": {"C5–Al(s)": [2.04], "H6–Al(s)": [1.79], "N7–Al(s)": [1.91]}, "own_bonds_Å": {"C1–C5": 1.51, "C5–N7": 1.37, "N7–C8": 1.46}, "bader_charge_e": -1.54, "bader_charges_e": {"C1": 0.02, "C5": -0.1, "N7": -1.37, "C8": 0.32}, "work_function_eV": {"clean": 4.22, "with_it": 3.77}, "largest_move_of_a_slab_atom_Å": 0.13, "wavenumbers_cm-1": "688i 80 123 139 166 220 226 262 288 360 488 638 888 907 951 1033 1075 1079 1163 1197 1341 1352 1399 1417 1429 1432 1452 2894 2916 2954 2977 2995 3008", "structure_Å": "C1 0.00 0.00 3.15; H2 0.76 0.01 3.95; H3 -0.35 -1.03 3.02; H4 -0.86 0.61 3.49; C5 0.50 0.56 1.83; H6 1.51 -0.50 1.54; N7 1.12 1.78 1.82; C8 1.77 2.28 3.03; H9 2.27 3.24 2.80; H10 1.05 2.46 3.84; H11 2.54 1.58 3.39; Al(s) -0.37 0.20 0.03; Al(s) 2.06 -1.32 0.04; Al(s) 1.26 2.53 0.08"}}, "notes": ["No barrier was sought between the gas and its adsorbed state."], "run_times": ["a search for a fragment's poses with the learned potential PET-MAD (95 atoms): 741 s on 16 vCPUs (Intel Xeon).", "a search for a step's saddles with the learned potential PET-MAD (95 atoms): 816 s on 16 vCPUs (AMD EPYC).", "rev-vdW-DF2 search for a saddle and its ends in our DFT code, with the learned potential PET-MAD choosing the steps (95 atoms): 404 s on 16 vCPUs (AMD EPYC).", "rev-vdW-DF2 relaxation of a slab in our DFT code (84 atoms): 53 s on 16 vCPUs (Intel Xeon).", "rev-vdW-DF2 single point on a slab in our DFT code, with a search for lower electronic states, 3 runs (84 to 95 atoms): 25 to 581 s each on 16 vCPUs (AMD EPYC, Intel Xeon).", "r²SCAN+rVV10 single point on a slab in our DFT code, with a search for lower electronic states, 2 runs (84 to 95 atoms): 123 to 214 s each on 16 vCPUs (AMD EPYC, Intel Xeon).", "optB88-vdW single point on a slab in our DFT code, with a search for lower electronic states, 2 runs (84 to 95 atoms): 37 to 62 s each on 16 vCPUs (AMD EPYC).", "RPBE single point on a slab in our DFT code, with a search for lower electronic states, 2 runs (84 to 95 atoms): 41 to 58 s each on 16 vCPUs (AMD EPYC, Intel Xeon).", "searches for saddles and their ends with a learned potential, and not DFT (95 atoms): 19 s on one shared H100.", "rev-vdW-DF2 force constants of an adsorbate by finite differences in our DFT code, 2 runs (95 atoms): 505 to 584 s each on 16 vCPUs (AMD EPYC)."]}